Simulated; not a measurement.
{"step": "CH3NH* → CH3N* + H*", "face": "Rh(111)", "about": "Part of a network of reactions for the thermal atomic layer deposition of Rh on itself. The slab was cut from the crystal at rev-vdW-DF2's lattice (a = 3.811 Å), and is 6.6 Å thick, with its lowest 50% of atoms held. In rev-vdW-DF2's tests of this slab with Cl, CO and an adatom, a finer k-mesh than the energies' moved an energy of adsorption by up to 0.01 eV (0.6%), a wider cell (where the site was the same) by 0.04 eV (2.1%), and more held layers by 0.06 eV (3.0%), where the percentages are of those energies' mean size. The clean slab has no moment in rev-vdW-DF2, but r²SCAN+rVV10 has a magnetic state that is 3 meV an atom lower, which isn't used.", "method": "Plane-wave PAW DFT in our DFT code. rev-vdW-DF2 made the structures and vibrations, from starts that learned potentials proposed, and r²SCAN+rVV10, optB88-vdW and RPBE are single points on those structures. optB88-vdW is close kin to rev-vdW-DF2, so their agreement shows little, and RPBE has no dispersion, so it binds large fragments too weakly. A star marks what is adsorbed. Each fragment is alone in its cell on a clean face, where a film that grows is crowded and rough. Energies are electronic, with no zero-point energy unless they say so. The slab is Rh64, with its lowest 32 atoms held, in a cell of 1.01 nm² by 22.5 Å, with a dipole correction. Its k-mesh is 2×2 shifted for structures and 3×3 shifted for energies, which are extrapolated from a Gaussian smearing of 0.2 eV. Each energy had a search for lower electronic states. rev-vdW-DF2's also tested for a magnet, and the other methods have spin only where it found one. Wavenumbers are with the slab held still, so by the reduced mass the stretch of a bond to one of its atoms is too low, by up to about half where that atom is much the lighter. Reactants and products are each at their lowest found, and apart, from runs that aren't among those timed here. Atoms count as bonded within 1.22 times the sum of their covalent radii plus 0.1 Å, and hollows of different stacking aren't told apart.", "search": "The learned potential PET-MAD began 18 scans and 40 guesses with the bonds half made, and refined the lowest, which it also tried at 24 other places. Another learned potential climbed from 32 copies of the lowest tops. DFT tried 4 of the lowest paths, and a lower one may exist. Moves between sites and conformers are taken to be faster than the step. One calculator jumped between all these structures, which is the likely cause of any warning on its trajectory's energy.", "known_errors": ["Against 15 barriers of small molecules on Ru, Rh, Ir and NiAl, derived from measurements (three are those of functionals that match molecular beams, one of them RPBE), the mean absolute error was 0.41 eV (46% of the mean size) in rev-vdW-DF2, 0.50 (55%) in r²SCAN+rVV10, 0.35 (39%) in optB88-vdW and 0.16 (18%) in RPBE. On average rev-vdW-DF2 put the 7 from the gas 0.56 eV (77%) too low, the 5 splittings on the surface 0.29 eV (31%) too low and the 3 recombinations 0.28 eV (22%) too high. In rev-vdW-DF2, 29 differences between them of over 0.2 eV (0.87 on average) were 58% off, and 86% had the right sign. So rev-vdW-DF2 missed our pass mark (0.2 eV and 25%, with differences under 50% off and 85% right in sign). RPBE met it. Trends between faces are barely tested. No measured case had a halogen, a precursor or a large ligand, or was on Mo or a silicide.", "A random 162 steps were searched again on PET-MAD alone, about three times as hard and from another seed. In rev-vdW-DF2 its top was over 0.1 eV lower (about 14% of a typical barrier) in 24, and that much higher in 11. Only 10 of the lower ones were converged saddles that lead to the products, and those were at most 0.5 eV lower.", "As a test of the program alone, VASP made r²SCAN+rVV10 single points on the same structures for 1099 steps of smaller fragments without spin. Its barriers differed from our DFT code's by a mean 0.004 eV (0.6% of their mean size), and by at most 0.03."], "outcome": "The top is a saddle that was converged on DFT's forces, with a negative curvature along its mode. DFT relaxations from its two sides gave the structures before and after it. Those could stop at 0.05 eV/Å, so either may be a shelf and no true minimum.", "top_above_the_reactants_eV": {"rev-vdW-DF2": 0.82, "r²SCAN+rVV10": 0.84, "optB88-vdW": 0.88, "RPBE": 0.89, "range": "0.07 eV, 8% of their mean size (0.06 eV without RPBE)"}, "reaction_energy_eV": {"rev-vdW-DF2": -0.52, "r²SCAN+rVV10": -0.56, "optB88-vdW": -0.45, "RPBE": -0.46, "range": "0.11 eV, 22% of their mean size (0.11 eV without RPBE)", "signs": "agree"}, "rates": {"about": "By transition-state theory, at kT/h over the highest in free energy of the top and the two sides, with no tunnelling, diffusion or count of equivalent paths. Where two fragments meet, a constant is per site, and is to be multiplied by both coverages. The adsorbate's atoms vibrate harmonically on a rigid slab, with imaginary modes and those under 50 cm⁻¹ raised to that, which understates the entropy of what is loosely bound.", "°C": [200, 300, 400], "forward": {"rev-vdW-DF2_zero_point_change_to_the_top_eV": -0.17, "rev-vdW-DF2_prefactor_over_the_top_at_300_°C_per_s": "1.2e+13", "log10_rate_constant_per_s": {"rev-vdW-DF2": [6.1, 7.4, 8.3], "r²SCAN+rVV10": [5.8, 7.2, 8.1], "optB88-vdW": [5.4, 6.8, 7.8], "RPBE": [5.3, 6.7, 7.8], "range": [0.8, 0.7, 0.5], "range_without_RPBE": [0.7, 0.6, 0.5]}}, "backward": {"rev-vdW-DF2_zero_point_change_to_the_top_eV": -0.03, "rev-vdW-DF2_prefactor_over_the_top_at_300_°C_per_s": "1.9e+13", "log10_rate_constant_per_s": {"rev-vdW-DF2": [-0.8, 1.7, 3.5], "r²SCAN+rVV10": [-1.5, 1.2, 3.0], "optB88-vdW": [-0.8, 1.8, 3.5], "RPBE": [-0.9, 1.6, 3.4], "range": [0.7, 0.6, 0.5], "range_without_RPBE": [0.7, 0.6, 0.5]}}}, "in_rev-vdW-DF2": {"apart": {"CH3NH*": "N to 2 Rh", "CH3N*": "N to 3 Rh", "H*": "H to 3 Rh"}, "along_the_path": {"before": {"eV_against_the_top_on_the_structures_mesh": -0.79, "parting_N5–H6_Å": 1.03, "bonded": "N to 2 Rh"}, "top": {"eV_against_the_top_on_the_structures_mesh": 0.0, "parting_N5–H6_Å": 1.4, "bonded": "N to 3 Rh; H to 1 Rh"}, "after": {"eV_against_the_top_on_the_structures_mesh": -1.34, "parting_N5–H6_Å": 3.19, "bonded": "N to 3 Rh; H to 3 Rh"}}, "at_the_top": {"bonds_to_the_slab_Å": {"N5–Rh(s)": [2.01, 2.02, 2.14], "H6–Rh(s)": [1.64]}, "own_bonds_Å": {"C1–H2": 1.1, "C1–H3": 1.1, "C1–H4": 1.1, "C1–N5": 1.48}, "bader_charge_e": -0.28, "bader_charges_e": {"C1": 0.31, "H2": 0.04, "H3": 0.04, "H4": 0.04, "N5": -0.84, "H6": 0.13}, "work_function_eV": {"clean": 5.43, "with_it": 4.77}, "d_band_centre_of_the_bonded_atoms_when_clean_eV": -1.77, "largest_move_of_a_slab_atom_Å": 0.1, "wavenumbers_cm-1": "1047i 96 171 177 259 329 462 468 987 1072 1083 1375 1415 1418 1897 2922 2993 3019", "structure_Å": "C1 0.00 0.00 2.82; H2 -0.90 -0.38 3.32; H3 0.01 1.10 2.87; H4 0.90 -0.40 3.32; N5 0.00 -0.39 1.39; H6 0.00 -1.76 1.70; Rh(s) -1.36 0.31 0.09; Rh(s) 0.01 -2.09 0.09; Rh(s) 1.37 0.30 0.08"}}, "run_times": ["a search for a fragment's poses with the learned potential PET-MAD (70 atoms): 172 s on 16 vCPUs (AMD EPYC).", "a search for a step's saddles with the learned potential PET-MAD (70 atoms): 759 s on 16 vCPUs (AMD EPYC).", "rev-vdW-DF2 search for a saddle and its ends in our DFT code, with the learned potential PET-MAD choosing the steps, 2 runs (70 atoms): 415 to 635 s each on 16 vCPUs (AMD EPYC).", "rev-vdW-DF2 relaxation of a slab in our DFT code (64 atoms): 27 s on 16 vCPUs (AMD EPYC).", "rev-vdW-DF2 single point on a slab in our DFT code, with a search for lower electronic states, 3 runs (64 to 70 atoms): 21 to 302 s each on 16 vCPUs (AMD EPYC).", "r²SCAN+rVV10 single point on a slab in our DFT code, with a search for lower electronic states, 2 runs (64 to 70 atoms): 103 to 183 s each on 16 vCPUs (AMD EPYC).", "optB88-vdW single point on a slab in our DFT code, with a search for lower electronic states, 2 runs (64 to 70 atoms): 43 to 81 s each on 16 vCPUs (AMD EPYC).", "RPBE single point on a slab in our DFT code, with a search for lower electronic states, 2 runs (64 to 70 atoms): 26 to 47 s each on 16 vCPUs (AMD EPYC).", "searches for saddles and their ends with a learned potential, and not DFT (70 atoms): 6 s on one shared H100.", "rev-vdW-DF2 force constants of an adsorbate by finite differences in our DFT code (70 atoms): 514 s on 16 vCPUs (AMD EPYC)."]}